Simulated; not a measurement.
{"formula": "Cm2O3", "space_group": "P-3m1", "property": "band gap", "method": {"name": "HSE06, without phonons or spin–orbit coupling, but for the values that name the coupling", "program": "dft", "known_error": "We have no test on such magnets, and in our tests on four magnetic dioxides of actinides HSE06 missed the measured gap by 0.3 eV on average."}, "notes": ["Whether the gap is direct is judged in the zone of the magnetic cell, which is 4 times as large as the crystal's primitive cell and folds its bands.", "That is with the moments along c, and is only an estimate, since a magnet's band edges may be other states in the two methods.", "The remaining notes are on the crystal's structure and ground state.", "Nearly all the compounds of Cm from which the hull is built are copies of like elements' compounds, so a missing competing phase is likelier than usual.", "r²SCAN can choose the wrong magnetic order, or give one to a crystal that really has none."], "caution": "The crystal's structure or ground state is in some doubt; see the notes after the results.", "structure": {"cell": {"a": 3.801, "c": 5.982}, "sites": [["Cm", "2d", "1/3", "2/3", 0.2473], ["O", "1a", 0, 0, 0], ["O", "2d", "1/3", "2/3", 0.643]], "relaxed_in": "r²SCAN", "starting_structure": "a guess, made by putting other elements into another crystal's structure, with its cell estimated from like compounds, by learned potentials and a fit to DFT's volumes"}, "values": {"band_gap_eV": 4.31, "gap_type": "indirect", "least_direct_gap_eV": 4.53, "band_gap_with_spin_orbit_eV": 3.92}, "ground_state": {"method": "r²SCAN", "program": "dft", "energy_above_hull_meV_per_atom": 8, "band_gap_eV": 3.03, "band_gap_with_spin_orbit_eV": 2.63, "magnetic_order": "antiferromagnetic"}, "notes_on_the_results": {"notes": ["The gap with spin–orbit coupling is HSE06's, less the 0.39 eV that the coupling takes from the gap in r²SCAN on this structure.", "The remaining notes are on the crystal's structure and ground state.", "The crystal lies 8 meV per atom above another structure of this formula, one built by analogy with a form of Sm₂O₃, in space group Ia-3."]}, "run_times": {"this_property": ["HSE06 single point with band energies (20 atoms, 24 k-points, bands at 7 k-points, spin-polarised): 7.8 min on 16 vCPUs (Intel Xeon)."]}}